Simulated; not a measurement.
{"formula": "Ca2CrTaO6", "space_group": "C2/m", "property": "band gap", "method": {"name": "HSE06, without phonons or spin–orbit coupling, but for the values that name the coupling", "program": "dft", "known_error": "In our tests on 44 magnetic insulators of 3d metals, HSE06 missed the measured gap, mostly an edge of absorption, by 0.7 eV on average, and was usually too wide."}, "notes": ["Whether the gap is direct is judged in the zone of the magnetic cell, which is twice as large as the crystal's primitive cell and folds its bands.", "Excitations within a partly filled d shell can absorb light far below this gap.", "That is with the moments along c, and is only an estimate, since a magnet's band edges may be other states in the two methods.", "The remaining notes are on the crystal's structure and ground state.", "r²SCAN+U can choose the wrong magnetic order, or give one to a crystal that really has none."], "caution": "The crystal's structure or ground state is in some doubt; see the notes after the results.", "structure": {"cell": {"a": 9.427, "b": 5.482, "c": 5.483, "beta": 125.36}, "sites": [["Ca", "4i", 0.2509, 0, 0.7659], ["Cr", "2a", 0, 0, 0], ["Ta", "2d", 0, 0.5, 0.5], ["O", "4i", 0.2507, 0, 0.3418], ["O", "8j", 0.0496, 0.2497, 0.7992]], "relaxed_in": "r²SCAN+U (U = 1 eV on Cr)", "starting_structure": "a calculated one from the Alexandria database"}, "values": {"band_gap_eV": 4.1, "gap_type": "indirect", "least_direct_gap_eV": 4.31, "band_gap_with_spin_orbit_eV": 4.07, "sizes_of_the_largest_moments_within_atomic_spheres_μB": {"Cr": 2.42}}, "ground_state": {"method": "r²SCAN+U", "program": "dft", "energy_above_hull_meV_per_atom": 15, "band_gap_eV": 2.76, "band_gap_with_spin_orbit_eV": 2.74, "magnetic_order": "antiferromagnetic"}, "notes_on_the_results": {"notes": ["The gap with spin–orbit coupling is HSE06's, less the 0.03 eV that the coupling takes from the gap in r²SCAN+U on this structure.", "The remaining notes are on the crystal's structure and ground state.", "The crystal lies 15 meV per atom above another structure of this formula, one from the Materials Project in space group P2_1/c."]}, "run_times": {"this_property": ["HSE06 single point with band energies (20 atoms, 32 k-points, bands at 1 k-point, spin-polarised): 33 s on 16 vCPUs (Intel Xeon)."]}}